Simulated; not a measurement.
{"formula": "La2AgZn3Ge4", "space_group": "P-4m2", "property": "Bader charges", "method": {"name": "r²SCAN, with Bader's analysis of the density", "program": "our DFT code", "known_error": "In our tests on over 100 crystals, our DFT code's and VASP's mean charges of an element differed by 0.01 e in the median, and by about 0.3 e at most, in perchlorates, where our DFT code's match a calculation with all the electrons."}, "notes": ["Sites are numbered by element in the order of the structure's list, and are given only where an element's atoms differ by 0.05 e or more.", "A Bader charge is not an oxidation state: in a salt it's usually smaller, and in an alloy it also counts how the atoms share the space.", "Our own script averages the atoms' charges, and gives any maximum of the density on a bond between two like atoms of a non-metal or metalloid to those atoms.", "Electrons between the atoms, as in an electride, count as an atom's unless the density has a maximum there."], "structure": {"cell": {"a": 4.412, "c": 10.34}, "sites": [["La", "2g", 0, 0.5, 0.2541], ["Ag", "1a", 0, 0, 0], ["Zn", "1b", 0.5, 0.5, 0], ["Zn", "2g", 0, 0.5, 0.6249], ["Ge", "1c", 0.5, 0.5, 0.5], ["Ge", "1d", 0, 0, 0.5], ["Ge", "2g", 0, 0.5, 0.8595]], "relaxed_in": "r²SCAN", "starting_structure": "a calculated one from the Alexandria database"}, "values": {"mean_charges_e": {"La": 1.55, "Ag": -0.35, "Zn": 0.07, "Ge": -0.74}, "charges_of_unlike_sites_e": {"Zn1": 0.17, "Zn2": 0.01, "Ge1": -0.65, "Ge2": -0.64, "Ge3": -0.83}, "mean_basin_volumes_Å3": {"La": 22.8, "Ag": 20.2, "Zn": 15.5, "Ge": 22.3}}, "ground_state": {"method": "r²SCAN", "program": "our DFT code", "energy_above_hull_meV_per_atom": 13, "magnetic_order": "none"}, "run_times": {"this_property": ["Our DFT code, r²SCAN single point with Bader charges (10 atoms, 432 k-points): 34 s on 4 vCPUs (AMD EPYC)."]}}